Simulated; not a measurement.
{"formula": "BaInVF6", "space_group": "P3m1", "property": "spontaneous polarisation and its reversal", "method": {"name": "r²SCAN+U (U = 1 eV on V), by the Berry phase along a path from a relaxed non-polar structure, at 0 K", "program": "The DFT code, with our own scripts for that structure, the path, the branch and the barrier", "known_error": "In our tests on 22 ferroelectric phases, the polarisation at 0 K was typically 28% from the one measured at finite temperature and usually too high, by half or more in all five with barriers under 5 meV per atom. At worst it was 6.6 times the measured one in SrBi₂Ta₂O₉ and 3.5 times in Sn₂P₂S₆, or 1.9 and 2.3 times other published values, which we took up only after seeing those misses. No measurement tests the barrier or the field."}, "notes": ["The polarisation by this route is the change from the reference, a non-polar structure halfway to the reversed crystal, on the one branch that the Berry phase follows over 6 points of a path from there to the crystal, which are interpolated and not relaxed. It is the charge that this route carries, and one that moves other atoms, or turns whole molecules, can give another size or the opposite sign.", "The shifts of the crystal's sites run from the reference to the crystal, and are measured from the mean of the F atoms.", "The reference is the top of the path. Another route could be easier.", "References were sought only in the crystal's primitive cell. An antipolar order that needs a larger cell wasn't tried, and could lie far lower, even below the crystal.", "The remaining notes are on the crystal's structure and ground state.", "In our tests on five chlorides and bromides, the gap in r²SCAN with a U was up to 1.5 eV too narrow. We have tested no fluoride, whose gap may be several eV too narrow.", "r²SCAN+U can choose the wrong magnetic order, or give one to a crystal that really has none."], "caution": "Some of these results are doubtful; see the notes after them.", "values": {"spontaneous_polarisation_μC_per_cm2": null, "switching_barrier_upper_bound_meV_per_atom": 271, "polar_well_depth_upper_bound_meV_per_atom": null, "ideal_switching_field_upper_bound_MV_per_cm": null, "polarisation_by_this_route_μC_per_cm2": 51.5, "its_components_along_the_axes_μC_per_cm2": {"c": 51.5}, "quanta_between_branches_μC_per_cm2": {"c": 54.7}, "shifts_along_the_polarisation_Å": {"Ba": 0.24, "In": 0.09, "V": 1.1, "F1": -0.12, "F2": 0.12}, "reference_band_gap_eV": 1.45, "reference_energy_above_the_crystal_meV_per_atom": null, "reference_structure": {"space_group": "P-6m2", "cell": {"a": 6.108, "c": 4.067}, "sites": [["Ba", "1a", 0, 0, 0], ["In", "1d", "1/3", "2/3", 0.5], ["V", "1f", "2/3", "1/3", 0.5], ["F", "3j", 0.5174, 0.4826, 0], ["F", "3k", 0.8424, 0.1576, 0.5]]}}, "structure": {"cell": {"a": 5.814, "c": 4.627}, "sites": [["Ba", "1a", 0, 0, 0], ["In", "1b", "1/3", "2/3", 0.4671], ["V", "1c", "2/3", "1/3", 0.685], ["F", "3d", 0.5075, 0.4925, 0.9221], ["F", "3d", 0.8346, 0.1654, 0.4743]], "relaxed_in": "r²SCAN+U (U = 1 eV on V)", "starting_structure": "a calculated one from the Alexandria database"}, "ground_state": {"method": "r²SCAN+U", "program": "dft", "energy_above_hull_meV_per_atom": 49, "magnetic_order": "ferromagnetic", "kind_of_order_is_decided_in_this_method": false}, "notes_on_the_results": {"notes": ["The polarisation is given as this route's and not as the crystal's, since the route carries so little charge for its barrier that a field is unlikely to drive it.", "Relaxed with its symmetry held, the reference came out 271 meV per atom above the crystal. It is given with its own axes, origin and order of sites.", "The ideal field, which is too unsure to be given as a value, came out as 89.0 MV/cm, from the path's steepest slope of the energy against the polarisation, with the whole crystal turning over at once. Real crystals switch at far lower fields, by moving the walls between domains, if they don't break down first.", "The path has a gap at every point that was calculated.", "Another reference, in space group P-6m2, lies 303 meV per atom above the crystal. Its unrelaxed path's barrier is 303 meV per atom. By that route the polarisation would be 30.6 μC/cm² along −c, since other atoms end in other places, and so more or less charge is carried across the crystal.", "With a U this crystal's electrons have several states, which weren't searched again in the reference. That could therefore lie lower, so its energy, the well's depth and the field aren't given as values. Where a reference slides back into the crystal, it is relaxed again from a symmetric filling of the orbitals, which can leave it tens of meV per atom too high.", "The remaining notes are on the crystal's structure and ground state.", "The magnetic order is undecided, since the lowest states are too close to rank with confidence.", "The gap depends on the order: in r²SCAN+U and on the same k-points, another state, with opposed spins and no net moment, has a gap that is 0.10 eV wider."]}, "run_times": {"this_property": ["r²SCAN+U relaxation, 4 runs (9 atoms, spin-polarised): from 15 s (96 k-points, 3 steps) to 20 s (80 k-points, 8 steps) on 4 vCPUs (AMD EPYC), summing to 70 s.", "r²SCAN+U relaxation, 2 runs (9 atoms, spin-polarised, 2 steps): 7 s (324 k-points) and 10 s (360 k-points) on 16 vCPUs (AMD EPYC).", "r²SCAN+U single point with band energies, 2 runs (9 atoms, spin-polarised): 11 s (324 k-points, bands at 71 k-points) and 17 s (360 k-points, bands at 73 k-points) on 16 vCPUs (AMD EPYC).", "r²SCAN+U single point with band energies, 7 runs (9 atoms, spin-polarised): from 17 s (324 k-points, bands at 21 k-points) to 32 s (360 k-points, bands at 48 k-points) on 4 vCPUs (AMD EPYC), summing to 2.8 min.", "r²SCAN+U single point with Berry-phase polarisation, 13 runs (9 atoms, spin-polarised): from 17 s to 28 s (both of those: 324 k-points) on 4 vCPUs (AMD EPYC), summing to 5.0 min.", "Together these used 48 vCPU-minutes."]}}